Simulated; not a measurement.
{"formula": "TiTa2Se6", "space_group": "C2/m", "property": "relaxed structure and formation energy", "method": {"name": "r²SCAN+rVV10", "program": "dft", "known_error": "On layered crystals in our tests, it missed measured formation enthalpies by 0.08 eV per atom and volumes by 1.9% on average. Its competing phases and elements may have used any of our builds. Put on one zero, their energies agreed within 0.13 meV per atom in nine of ten, but about one magnetic run in fifty ended in another state."}, "notes": ["A learned potential took the relaxation's first steps, and DFT finished it. No distortion of lower symmetry was looked for, except any that an order of spins or orbitals brings, so the crystal may be unstable against one.", "The values with spin–orbit coupling rest on a further run, with no atom moved. All the others leave it out.", "The hull is built from a list of measured and predicted phases of these elements, in the same method. Most of those were relaxed by a learned potential and then loosely by DFT, which in a few left the potential's cell as it was.", "In our tests the cohesive energies of 22 transition metals missed by 0.4 eV per atom on average, and a compound carries its elements' errors in proportion.", "The states at the Fermi level are averaged over about 0.1 eV.", "A label such as Se1 counts that element's sites, in the structure's order.", "The formation energy is relative to ω-Ti (lower in r²SCAN+rVV10 than its usual form), bcc Ta and trigonal Se.", "Our list of phases has no other structure of this formula, so none was compared."], "structure": {"cell": {"a": 16.312, "b": 3.503, "c": 7.545, "beta": 109.13}, "sites": [["Ti", "2a", 0, 0, 0], ["Ta", "4i", 0.3347, 0, 0.6671], ["Se", "4i", 0.1656, 0, 0.0813], ["Se", "4i", 0.1665, 0, 0.5873], ["Se", "4i", 0.5001, 0, 0.7528]], "relaxed_in": "r²SCAN+rVV10", "before_relaxation": {"source": "a calculated one from the Alexandria database", "space_group": "C2/m", "cell": {"a": 17.193, "b": 3.508, "c": 7.955, "beta": 113.24}, "sites": [["Ti", "2a", 0, 0, 0], ["Ta", "4i", 0.3348, 0, 0.6677], ["Se", "4i", 0.1616, 0, 0.0873], ["Se", "4i", 0.1704, 0, 0.5799], ["Se", "4i", 0.4967, 0, 0.7605]]}}, "values": {"formation_energy_eV_per_atom": -1.041, "energy_above_hull_meV_per_atom": 19, "cohesive_energy_eV_per_atom": 5.24, "band_gap_eV": 0.0, "states_at_fermi_level_per_eV_per_atom": 0.45, "unenhanced_sommerfeld_coefficient_mJ_per_K2_per_mol_of_atoms": 1.05, "density_g_per_cm3": 7.21, "volume_Å3_per_atom": 22.62, "magnetic_order": "none", "formation_energy_with_spin_orbit_eV_per_atom": -1.039, "band_gap_with_spin_orbit_eV": 0.0, "states_at_fermi_level_with_spin_orbit_per_eV_per_atom": 0.46, "dimensions_of_bonding": 2, "is_polar": false, "nearest_neighbours_Å": {"Ta–Se": 2.56, "Ti–Se": 2.56}, "neighbours": {"Ti": "6 Se (4 at 2.56 and 2 at 2.57 Å) [TiSe₆ octahedron, angles 86 to 94°]", "Ta": "6 Se at 2.56 to 2.61 Å, 2 Ti at 3.49 Å and 4 Ta (2 at 3.50 and 2 at 3.53 Å) [TaSe₆ octahedron, angles 85 to 95°]", "Se1": "1 Ti at 2.57 Å and 2 Ta at 2.58 Å", "Se2": "3 Ta (2 at 2.59 and 1 at 2.61 Å)", "Se3": "2 Ti at 2.56 Å and 1 Ta at 2.56 Å"}, "shortest_distances_of_other_pairs_Å": {"Ti–Ti": 3.5}, "lowest_mixture_of_other_formulas": [{"formula": "TaSe2", "space_group": "P6_3/mmc", "share_of_atoms": 0.667, "formation_energy_eV_per_atom": -0.938, "structure_is_from": "the Materials Project"}, {"formula": "TiSe2", "space_group": "P-3m1", "share_of_atoms": 0.333, "formation_energy_eV_per_atom": -1.304, "structure_is_from": "the Materials Project"}], "energy_above_that_mixture_meV_per_atom": 19}, "notes_on_the_results": {"notes": ["Through its 6 Se, Ti shares edges with 2 Ti and 4 Ta. Through its 6 Se, Ta shares edges with 2 Ti and 4 Ta.", "The strongest bonds, judged by their lengths, form layers, and the shortest contact between those is Se–Se at 3.73 Å.", "No lower state came from starting with parallel or opposed spins."]}, "run_times": {"relaxation_and_ground_state": ["The learned potential PET-MAD, first guess at the structure, which DFT may not use (9 atoms): 12 s on 4 vCPUs (Intel Xeon).", "r²SCAN+rVV10 single point, 3 runs (9 atoms): from 16 s (160 k-points, light settings) to 25 s (60 k-points, spin-polarised) on 4 vCPUs (AMD EPYC), summing to 60 s.", "r²SCAN+rVV10 single point, 7 runs (spin-polarised, light settings): from 9 s (9 atoms, 160 k-points) to 30 s (18 atoms, 96 k-points) on 16 vCPUs (AMD EPYC), summing to 2.1 min.", "r²SCAN+rVV10 relaxation, 2 runs (9 atoms): 14 s (450 k-points, 5 steps) and 22 s (192 k-points, 9 steps) on 16 vCPUs (AMD EPYC).", "r²SCAN+rVV10 single point with band energies (9 atoms, 240 k-points, bands at 344 k-points): 19 s on 16 vCPUs (AMD EPYC).", "r²SCAN+rVV10 single point with density of states (9 atoms, 96 k-points, 768-point k-mesh for the density of states): 17 s on 16 vCPUs (AMD EPYC).", "r²SCAN+rVV10+SOC single point with density of states (9 atoms, 96 k-points, 768-point k-mesh for the density of states): 39 s on 16 vCPUs (AMD EPYC).", "Together these used 68 vCPU-minutes."]}}